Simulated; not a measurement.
{"formula": "C4H14F6N8S2Si", "space_group": "P-1", "property": "spin–orbit splittings at the band edges", "method": {"name": "r²SCAN with spin–orbit coupling", "program": "dft", "known_error": "In our tests on 11 semiconductors with no atom heavier than tellurium, r²SCAN's split-off energies were typically 5% under the measured ones (in Carrier and Wei, arXiv:cond-mat/0403409), while its gaps are usually too narrow, and its spin splittings have had only one test against measurement (Sakano et al., arXiv:1205.3005)."}, "notes": ["The bands, and so the gap, were made self-consistent with spin–orbit coupling, with no atom moved.", "The crystal has an inversion, which with time reversal keeps every level twofold, so no band's spins are split.", "Coordinates of k are in the reciprocal axes of the conventional cell.", "The remaining notes are on the crystal's structure and ground state.", "In a crystal of molecules, the gap in r²SCAN+rVV10 was typically 35 to 45% narrower than by G₀W₀ in our tests."], "values": {"r²SCAN_gap_without_the_coupling_eV": 3.49, "r²SCAN_gap_with_the_coupling_eV": 3.49, "valence_top_at": "zone-boundary point k = (0.5, 0, 0)", "conduction_bottom_at": "near k = (0.33, 0.25, 0.5)", "valence_spin_splitting_meV": 0, "valence_spin_splitting_coefficient_α_eV_Å": 0, "conduction_spin_splitting_meV": 0, "conduction_spin_splitting_coefficient_α_eV_Å": 0}, "structure": {"cell": {"a": 6.341, "b": 7.251, "c": 7.852, "alpha": 84.44, "beta": 83.69, "gamma": 67.62}, "sites": [["Si", "1a", 0, 0, 0], ["C", "2i", 0.3347, 0.3794, 0.8156], ["C", "2i", 0.4868, 0.77, 0.4613], ["N", "2i", 0.1662, 0.5323, 0.7524], ["N", "2i", 0.2907, 0.9094, 0.5184], ["N", "2i", 0.3632, 0.3566, 0.9816], ["N", "2i", 0.4876, 0.2361, 0.7149], ["H", "2i", 0.0687, 0.6448, 0.8277], ["H", "2i", 0.1513, 0.5422, 0.6233], ["H", "2i", 0.1873, 1.01, 0.4353], ["H", "2i", 0.2657, 0.9342, 0.6455], ["H", "2i", 0.2689, 0.4709, 0.0557], ["H", "2i", 0.3806, 0.8676, 0.2223], ["H", "2i", 0.4981, 0.2443, 0.0321], ["S", "2i", 0.321, 0.3758, 0.4036], ["F", "2i", 0.0919, 0.7569, 0.068], ["F", "2i", 0.1058, 0.0517, 0.1732], ["F", "2i", 0.2547, 0.9588, 0.8848]], "relaxed_in": "r²SCAN+rVV10", "starting_structure": "a measured one from the Crystallography Open Database"}, "ground_state": {"method": "r²SCAN+rVV10", "program": "dft", "energy_above_hull_meV_per_atom": 40, "magnetic_order": "none"}, "notes_on_the_results": {"notes": ["Without the coupling, neither edge is a threefold level that lies clear of the other bands, so no split-off energy is given."]}, "run_times": {"this_property": ["r²SCAN single point, 2 runs (35 atoms): 7 s (36 k-points) and 14 s (140 k-points) on 16 vCPUs (AMD EPYC).", "r²SCAN single point with band energies, 3 runs (35 atoms, 36 k-points): from 7 s (bands at 30 k-points) to 12 s (bands at 141 k-points) on 16 vCPUs (AMD EPYC), summing to 29 s.", "r²SCAN+SOC single point with band energies (35 atoms, 36 k-points, with a search for the band edges over many further k-points): 19 s on 16 vCPUs (AMD EPYC).", "Together these used 18 vCPU-minutes."]}}